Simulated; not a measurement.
{"formula": "BiSBr", "space_group": "Pnma", "property": "relaxed structure and ground state", "method": {"name": "r²SCAN+D4", "program": "dft", "in_general": "The crystal is relaxed with density functional theory in a plane-wave PAW code, using r²SCAN+D4, with spin. That is r²SCAN, a meta-GGA functional, with the D4 correction for dispersion forces. DFT starts from a learned potential's guess (PET-MAD or PET-OMat) where that lies near the starting structure, and from the starting structure too where the guess goes far. A few collinear magnetic orders are tried wherever a moment survives, and the relaxation keeps the starting symmetry unless such an order lowers it. All this is at 0 K, for perfectly ordered crystals, without zero-point energy, spin–orbit coupling or a Hubbard U. D4 adds an attraction between pairs of atoms, whose strength goes by their elements, their numbers of neighbours and their estimated charges, and a term for triples. For many elements the pairs' strength can change abruptly with the number of neighbours, which put steps of up to 40 meV per atom in the energies of their measured crystals as we scaled the cells. Such steps turned up with Be, Na, Mg, K, Ca, Cr, Mn, Fe, Co, Ni, Rb, Sr, Tc, Ru, Pd, In, Sn, Cs, Ba, Eu, Re, Os, Tl and Pb, though seldom with some of them. Smaller ones, of up to about 7 meV per atom, also turned up with some of the other elements, most often Mo and W.", "caveats": ["Spin–orbit coupling, which is left out, may narrow this gap. In our tests on 266 insulators with bismuth, pooled over methods from PBE and r²SCAN to hybrids and G₀W₀, it took 0.45 eV off the gap in the median, and up to 1.7."]}, "values": {"volume_Å3_per_atom": 27.76, "density_g_per_cm3": 6.4, "formation_energy_eV_per_atom": -0.653, "band_gap_eV": 2.32, "least_direct_gap_eV": 2.38, "magnetic_order": "none"}, "structure": {"cell": {"a": 8.277, "b": 4.065, "c": 9.901}, "sites": [["Bi", "4c", 0.133, 0.25, 0.1323], ["S", "4c", 0.3343, 0.25, 0.4503], ["Br", "4c", 0.0122, 0.25, 0.676]], "relaxed_in": "r²SCAN+D4", "starting_structure": "a calculated one from the Materials Project", "before_relaxation": {"space_group": "Pnma", "cell": {"a": 8.39, "b": 4.085, "c": 10.011}, "sites": [["Bi", "4c", 0.128, 0.25, 0.1326], ["S", "4c", 0.3347, 0.25, 0.4524], ["Br", "4c", 0.0126, 0.25, 0.6789]]}}, "notes_on_the_results": {"notes": ["Relaxed BiSBr: space group Pnma, 12 atoms in the primitive cell, 27.76 Å³ per atom, 6.40 g/cm³", "Neighbours: Bi has 3 S (1 at 2.60 and 2 at 2.73 Å) and 4 Br (2 at 3.03 and 2 at 3.60 Å) [1 more S at 3.56 Å]. S has 3 Bi (1 at 2.60 and 2 at 2.73 Å). Br has 4 Bi (2 at 3.03 and 2 at 3.60 Å, the nearest two 84° apart). The shortest Bi–Bi distance is 3.98 Å.", "The strongest bonds, judged by their lengths, form chains, and the shortest contact between those is S–Br at 3.48 Å.", "Formation energy: −0.653 eV per atom, from rhombohedral Bi (space group R-3m), orthorhombic S₈ (space group Fddd) and solid Br₂ (space group Cmce).", "Magnetism: no moments survive from a start with parallel spins.", "Band gap (r²SCAN+D4): 2.32 eV, indirect, from a point near k = (0, 0.19, 0) to a point near k = (0.25, 0, 0.33). The least direct gap is 2.38 eV, at a point near k = (0.2, 0, 0.31). Spin–orbit coupling, which is left out, may narrow this gap. In our tests on 266 insulators with bismuth, pooled over methods from PBE and r²SCAN to hybrids and G₀W₀, it took 0.45 eV off the gap in the median, and up to 1.7. Here k is in the reciprocal axes of the conventional cell."]}, "run_times": {"this_calculation": ["r²SCAN+D4 single point (12 atoms, 36 k-points, spin-polarised): 38 s on 4 vCPUs (Intel Xeon).", "r²SCAN+D4 relaxation (12 atoms, 36 k-points, 10 steps): 86 s on 4 vCPUs (Intel Xeon).", "r²SCAN+D4 relaxation (12 atoms, 126 k-points, 2 steps): 10 s on 16 vCPUs (AMD EPYC).", "r²SCAN+D4 single point with band energies (12 atoms, 36 k-points, bands at 69 k-points): 6 s on 16 vCPUs (AMD EPYC).", "r²SCAN+D4 single point with band energies, 2 runs (12 atoms, 36 k-points): 6 s (bands at 14 k-points) and 18 s (bands at 34 k-points) on 4 vCPUs.", "Together these used 14 vCPU-minutes."]}}